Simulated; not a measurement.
{"formula": "Sr2Mn2O5", "space_group": "Cmmm", "property": "magnetic ground state among collinear orders", "method": {"name": "r²SCAN+U (U = 1.7 eV on Mn)", "program": "dft", "known_error": "On oxides and halides with a U in our tests, it told rightly whether a magnet has a net moment or is an antiferromagnet in 158 of 184, missed measured ordered moments by 0.3 μB on average, and gave an order to 10 of 11 that really have none. Its competing phases and elements may have used any of our builds. Put on one zero, their energies agreed within 0.13 meV per atom in nine of ten, but about one magnetic run in fifty ended in another state."}, "notes": ["The moments are spins alone, and a site's is that within a sphere whose radius is about 0.4 of its atom's shortest bond.", "A label such as Mn1 counts that element's sites, in the structure's order.", "In our tests on oxides, the gap in r²SCAN with a U missed measured ones by 0.5 eV on average, and was about as often too wide as too narrow."], "caution": "Some of these results are doubtful; see the notes after them.", "structure": {"cell": {"a": 7.709, "b": 8.257, "c": 3.65}, "sites": [["Sr", "4e", 0.25, 0.25, 0], ["Mn", "2c", 0.5, 0, 0.5], ["Mn", "2d", 0, 0, 0.5], ["O", "2a", 0, 0, 0], ["O", "4h", 0.257, 0, 0.5], ["O", "4j", 0, 0.2732, 0.5]], "relaxed_in": "r²SCAN+U (U = 1.7 eV on Mn)", "starting_structure": "a calculated one from the Materials Project"}, "values": {"magnetic_order": "antiferromagnetic", "kind_of_order_is_decided_in_this_method": true, "net_moment_μB_per_formula_unit": 0.0, "site_moments_μB": {"Mn1": [3.13, -3.13], "Mn2": [3.12, -3.12], "O3": [0.05, -0.05]}, "list_of_orders": [{"order": "spins opposed in all of the Mn1–Mn1 pairs at 3.68 Å, all of the Mn2–Mn2 pairs at 3.68 Å, none of the Mn1–Mn2 pairs at 3.91 Å and none at 4.05 Å", "energy_meV_per_magnetic_atom": -63}, {"order": "the ground state's order (spins opposed in all of the Mn1–Mn1 pairs at 3.68 Å, all of the Mn2–Mn2 pairs at 3.68 Å, all of the Mn1–Mn2 pairs at 3.91 Å and none at 4.05 Å)", "energy_meV_per_magnetic_atom": -61}, {"order": "spins opposed in all of the Mn1–Mn1 pairs at 3.68 Å, all of the Mn2–Mn2 pairs at 3.68 Å, half of the Mn1–Mn2 pairs at 3.91 Å and half at 4.05 Å", "energy_meV_per_magnetic_atom": -39}, {"order": "spins opposed in all of the Mn1–Mn1 pairs at 3.68 Å, all of the Mn2–Mn2 pairs at 3.68 Å, all of the Mn1–Mn2 pairs at 3.91 Å and all at 4.05 Å", "energy_meV_per_magnetic_atom": -4.4}, {"order": "parallel spins", "energy_meV_per_magnetic_atom": 0}]}, "ground_state": {"method": "r²SCAN+U", "program": "dft", "energy_above_hull_meV_per_atom": 66}, "notes_on_the_results": {"notes": ["By their coarse meshes of k-points, the list's energies can be several meV off.", "The crystal lies 66 meV per atom above another structure of this formula, a measured one (COD 1001352) in space group Pbam.", "Spins are opposed in all of the Mn1–Mn1 pairs at 3.65 Å and in all of the Mn2–Mn2 pairs at 3.65 Å. The pairs that O bridges at over 140° are Mn–O–Mn at 3.65 Å (180°) and 3.85 Å (180°), all opposed; and Mn–O–Mn at 4.13 Å (180°), all parallel.", "This is the lowest state found from ten collinear starts. The list's distances and energies, per Mn, are from rougher runs with fewer k-points, on the structure relaxed from parallel spins. With the two compared states relaxed and with the full k-points, this state lies 76 meV per Mn below parallel spins. The order that is lowest in the list has no final run to set against this one, so the pattern of the opposed spins is in doubt. The list leaves out further states, from −23 up. In the list, the states at −63 and 0 are metals.", "The electrons with a U may settle in several states, and this is the lowest that a search found in this cell."]}}